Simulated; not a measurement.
{"formula": "Ca3RuO6", "space_group": "R-3", "property": "magnetic moments under pressure", "method": {"name": "r²SCAN, from cells of slightly less and more volume with the shape and atoms relaxed, at 0 K", "program": "dft", "known_error": "In our tests of r²SCAN on three strongly magnetic metals, the net moment's fall with pressure was within 12% of the measured one in two of them, but three times too small in YFe₂, and in 29 crystals whose d ln m/d ln V was 1 or more, another meta-GGA found no magnetic order in half, and typically differed by a factor of two in the rest."}, "notes": ["The remaining notes are on the crystal's structure and ground state.", "Without a U, r²SCAN can turn an insulating oxide or halide with moments into a metal.", "r²SCAN can give a metal moments that are too large, or that the real one lacks, and can choose the wrong order."], "caution": "The crystal's structure or ground state is in some doubt; see the notes after the results.", "structure": {"cell": {"a": 9.33, "c": 10.863}, "sites": [["Ca", "18f", 0.0423, 0.2693, 0.2023], ["Ru", "3a", 0, 0, 0], ["Ru", "3b", 0, 0, 0.5], ["O", "18f", 0.0265, 0.1843, 0.4032], ["O", "18f", 0.027, 0.1791, 0.8964]], "relaxed_in": "r²SCAN", "starting_structure": "a calculated one from the Open Quantum Materials Database"}, "values": {"log_moment_slope_with_log_volume": 0.06, "hydrostatic_bulk_modulus_GPa": 115}, "ground_state": {"method": "r²SCAN", "program": "dft", "energy_above_hull_meV_per_atom": 10, "magnetic_order": "ferromagnetic"}, "notes_on_the_results": {"notes": ["With 2% less and more volume (steps of 0.02 in ln V), and the shape and atoms relaxed, in the same magnetic order, the pressure changes by +2.41 and −2.20 GPa, which is a bulk modulus of 115 GPa. Each 1% of volume changes a by 0.28% and c by 0.43%.", "The integral of the spin density's size, which is 0.21 μB per atom, changes by −0.12% when squeezed and by +0.12% when stretched, so d ln m/d ln V is 0.06. The net moment doesn't change.", "The remaining notes are on the crystal's structure and ground state.", "The Ru ions lie on a symmetry axis and, by a rough count from the net moment, may have their d level partly filled. Uniform strains that split it led to no clearly lower state, but no run started from a Jahn–Teller distortion that alternates from ion to ion. So r²SCAN could have missed a gap that needs such a distortion, or an order of the orbitals or charges.", "The ground state leaves out spin–orbit coupling, which is strong on Ru, and can change or remove the moments, and with them the order and any gap."]}, "run_times": {"this_property": ["r²SCAN relaxation in a fixed cell, 5 runs (20 atoms, 324 k-points, spin-polarised): from 48 s (1 step) to 3.6 min (5 steps) on 16 vCPUs, summing to 9.2 min."]}}